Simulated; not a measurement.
{"material": "ReO₃ on GaP(001)", "family": "metallic compounds on III–V and II–VI semiconductors", "design": {"semiconductor": "GaP", "face": "(001)", "contact": "ReO3"}, "name": "ReO₃ on GaP(001)", "semiconductor": "GaP", "semiconductor_face": "(001)", "contact": "ReO3", "contact_structure": "relaxed from COD 1010031", "contact_space_group": "Pm-3m", "spin": "none, so any magnetic order is left out", "terminating_element": null, "segregated_element": null, "method": "Periodic cells of alternating semiconductor and contact, each with two interfaces and its own orientation of the contact, which takes the strain. The learned potential PET-MAD chose each cell's endings and arrangement. Our DFT code then relaxed all but the semiconductor's middle in r²SCAN (PAW, 480 eV). A barrier joins r²SCAN's Fermi level to the bulk's HSE06 band edges through the electrostatic potential in that middle, with spin–orbit coupling in the valence edge. It and the interface energy are means of the cell's two interfaces. The interface energy is against the bulk semiconductor and the strained contact, whose strain energy is the learned potential's, at the chemical potentials given, which are in the middle of any range that is left free, and against the pure element for any added atoms. That with no reservoir has each cell at the potentials that favour it least, of those that the two crystals allow. A relaxation has settled once its forces are under 0.12 eV/Å and the next step promises under 0.03 eV, or once they are under 0.35 eV/Å and two steps have gained under 0.03 eV.", "check_against_measurements": {"summary": "This method failed its comparison with measurements on such contacts. Against 47 published barriers of cleanly laid contacts on III–V crystals, nearly all pure metals and two on an antimony-covered face, it was 0.30 eV off (root mean square), and 0.19 eV too low on average. The difference between two contacts on one crystal was 0.22 eV off, which is worse than the 0.17 eV of predicting none, though the difference between two semiconductors under one metal did beat that. These compounds, the ordered alloys and interface energies are unchecked. So these values are this method's, and aren't known to be a real contact's.", "properties": {}}, "notes": ["every interface is clean and at 0 K; the search lets the outer 3 to 4 Å of each crystal mix, which for a reactive metal can take up most or all of the contact, as that may be only 11 Å thick", "the search is short and can miss the lowest arrangement, and the barriers have no image lowering or band bending", "the k-mesh is shifted to leave out the zone's centre, so states at a band's very edge aren't sampled; a negative barrier means that the Fermi level lies in the band, and its size is rough", "VASP supplied the band edges' small steps from the k-mesh to the true extrema, and the spin–orbit shift"], "caution": "Some of these results are doubtful; see the notes after them.", "electron_barrier_eV": 1.3, "hole_barrier_eV": 0.94, "hse06_band_gap_eV": 2.23, "interface_energy_J_per_m2": -0.79, "interface_energy_with_no_reservoir_J_per_m2": 0.73, "values_are": "means over the cells", "cells_without_a_result": 0, "barrier_standard_error_eV": 0.32, "barrier_standard_error_is": "from these cells' scatter", "chemical_potentials_against_the_elements_eV": {"Ga": -0.53, "P": -0.53, "Re": -3.53, "O": -1.18}, "cells": [{"contact_face": "(110)", "contact_strains_percent": [2.9, -3.0], "area_angstrom2": 59.4, "formula": "Ga37O54P35Re15", "electron_barrier_eV": 1.05, "hole_barrier_eV": 1.19, "interface_energy_J_per_m2": -0.92, "k_mesh": [6, 4, 1], "largest_force_eV_per_angstrom": 0.06, "relaxation_settled": true, "thickest_mixed_layer_angstrom": 2.3, "contact_atoms": 69, "contact_atoms_over_3.6_angstrom_from_the_semiconductors": 39, "structure_from_the_learned_potential": {"lattice_angstrom": [[3.854, 3.854, 0.0], [-7.707, 7.707, 0.0], [-4.122, 1.29, 38.922]], "species": ["O", "O", "O", "O", "O", "O", "Re", "Re", "O", "O", "Re", "O", "O", "O", "O", "O", "O", "P", "P", "O", "P", "O", "O", "Ga", "Ga", "Ga", "Ga", "P", "P", "P", "P", "Ga", "Ga", "Ga", "Ga", "P", "P", "P", "P", "Ga", "Ga", "Ga", "Ga", "P", "P", "P", "P", "Ga", "Ga", "Ga", "Ga", "P", "P", "P", "P", "Ga", "Ga", "Ga", "Ga", "P", "P", "P", "P", "Ga", "Ga", "Ga", "Ga", "P", "P", "P", "P", "Ga", "Ga", "Ga", "Ga", "P", "P", "P", "P", "Ga", "Ga", "Ga", "Ga", "P", "P", "P", "P", "O", "Ga", "Ga", "Ga", "Ga", "O", "O", "O", "O", "O", "O", "Ga", "O", "Re", "Re", "O", "Re", "O", "O", "O", "O", "O", "O", "O", "Re", "Re", "Re", "O", "O", "O", "O", "O", "O", "O", "O", "O", "Re", "Re", "Re", "O", "O", "O", "O", "O", "O", "O", "O", "O", "Re", "Re", "Re", "O", "O", "O"], "cartesian_positions_angstrom": [[1.044, 2.262, -14.364], [-2.189, 8.863, -13.985], [-3.932, 6.738, -13.795], [0.617, 6.313, -13.718], [3.21, 3.83, -13.902], [-4.585, 9.114, -12.814], [2.014, 2.826, -12.993], [-3.062, 7.888, -12.675], [-1.145, 4.297, -12.758], [-1.572, 6.832, -12.338], [-0.192, 5.575, -12.2], [1.352, 4.298, -12.12], [0.762, 1.76, -11.835], [-2.526, 9.33, -11.391], [-3.872, 6.966, -11.135], [-3.537, 4.368, -10.938], [-7.711, 7.518, -10.605], [0.239, 1.412, -10.469], [-3.646, 5.696, -10.242], [-1.143, 2.044, -10.328], [-3.22, 9.931, -10.163], [-0.109, 5.608, -10.127], [-4.494, 9.173, -9.802], [-1.714, 5.831, -9.01], [1.438, 5.801, -8.989], [-5.394, 5.88, -8.635], [1.732, 1.824, -8.703], [-1.967, 3.858, -7.615], [1.841, 3.879, -7.594], [-1.838, 7.698, -7.515], [-5.756, 7.729, -7.285], [3.786, 3.849, -6.111], [-0.055, 3.831, -6.164], [-3.813, 3.866, -6.127], [-3.754, 7.721, -6.093], [0.0, 1.927, -4.769], [0.0, 5.781, -4.769], [-3.854, 5.781, -4.769], [-3.854, 9.634, -4.769], [-1.927, 9.634, -3.406], [1.927, 1.927, -3.406], [-1.927, 1.927, -3.406], [-1.927, 5.781, -3.406], [-5.781, 7.708, -2.044], [1.927, 3.854, -2.044], [-1.927, 3.854, -2.044], [-1.927, 7.708, -2.044], [-3.854, 3.854, -0.681], [-3.854, 7.708, -0.681], [3.854, 3.854, -0.681], [0.0, 3.854, -0.681], [-3.854, 5.781, 0.681], [-3.854, 9.634, 0.681], [0.0, 1.927, 0.681], [0.0, 5.781, 0.681], [-1.927, 1.927, 2.044], [-1.927, 5.781, 2.044], [-5.781, 5.781, 2.044], [-5.781, 9.634, 2.044], [-1.927, 3.854, 3.406], [-1.927, 7.708, 3.406], [-5.781, 7.708, 3.406], [1.927, 3.854, 3.406], [3.854, 3.854, 4.769], [0.0, 3.854, 4.769], [0.0, 7.708, 4.769], [-3.854, 7.708, 4.769], [0.014, 1.917, 6.142], [0.012, 5.772, 6.117], [-3.877, 5.794, 6.124], [-3.862, 9.636, 6.146], [-1.93, 5.802, 7.437], [1.934, 5.732, 7.485], [-5.792, 5.819, 7.509], [-5.777, 9.625, 7.532], [-1.95, 3.858, 8.746], [-1.901, 7.719, 8.815], [1.944, 3.827, 8.911], [-5.783, 7.713, 8.948], [-0.085, 3.859, 10.127], [-3.812, 3.858, 10.15], [-3.776, 7.717, 10.207], [-0.002, 0.012, 10.36], [-0.056, 5.778, 11.443], [-3.771, 5.758, 11.568], [-0.248, 2.028, 11.568], [-3.682, 9.566, 11.684], [-4.803, 9.226, 12.749], [-1.872, 5.956, 12.848], [-1.728, 9.382, 12.966], [1.693, 5.62, 12.959], [1.35, 2.443, 13.143], [-1.762, 7.66, 13.74], [1.716, 4.047, 13.822], [-2.634, 3.147, 14.173], [-5.378, 6.598, 14.472], [0.758, 1.255, 14.478], [-1.2, 5.35, 14.585], [-0.507, 7.077, 15.028], [-3.666, 5.038, 15.519], [-1.937, 4.069, 15.847], [-4.673, 6.58, 16.146], [-0.654, 2.836, 15.969], [0.672, 1.56, 16.244], [-5.671, 8.047, 16.543], [-3.189, 7.407, 16.779], [0.494, 6.751, 16.69], [-1.625, 9.458, 17.383], [1.72, 2.857, 16.897], [-0.335, 0.673, 17.421], [-1.274, 4.976, 17.3], [-0.145, 5.948, 18.479], [-2.782, 8.416, 18.577], [2.474, 3.407, 18.599], [1.185, 4.702, 18.526], [-1.434, 7.22, 18.611], [-4.044, 9.721, 18.377], [-2.852, 3.246, 19.429], [-5.891, 5.478, 20.027], [-0.455, 0.314, 19.992], [-0.952, 5.094, 19.924], [-3.91, 7.346, 19.578], [1.405, 2.308, 19.648], [-2.05, 4.005, 20.975], [-4.732, 6.49, 21.077], [0.54, 1.468, 21.148], [-0.801, 2.679, 20.987], [-3.392, 5.258, 21.05], [-5.889, 7.883, 21.175], [-1.135, 4.765, 22.475], [-3.659, 7.558, 22.291], [1.513, 2.6, 22.294], [-3.17, 2.908, 22.029], [-5.553, 5.68, 22.694], [-0.306, 0.58, 22.562], [-0.125, 5.953, 23.495], [-2.818, 8.392, 23.599], [2.473, 3.419, 23.739], [1.297, 4.84, 23.741], [-1.513, 7.132, 23.551], [-4.055, 9.712, 23.734]]}, "structure_relaxed_in_r2scan": {"lattice_angstrom": [[3.854, 3.854, 0.0], [-7.707, 7.707, 0.0], [-4.086, 1.293, 39.082]], "species": ["O", "O", "O", "O", "O", "O", "Re", "Re", "O", "O", "Re", "O", "O", "O", "O", "O", "O", "P", "P", "O", "P", "O", "O", "Ga", "Ga", "Ga", "Ga", "P", "P", "P", "P", "Ga", "Ga", "Ga", "Ga", "P", "P", "P", "P", "Ga", "Ga", "Ga", "Ga", "P", "P", "P", "P", "Ga", "Ga", "Ga", "Ga", "P", "P", "P", "P", "Ga", "Ga", "Ga", "Ga", "P", "P", "P", "P", "Ga", "Ga", "Ga", "Ga", "P", "P", "P", "P", "Ga", "Ga", "Ga", "Ga", "P", "P", "P", "P", "Ga", "Ga", "Ga", "Ga", "P", "P", "P", "P", "O", "Ga", "Ga", "Ga", "Ga", "O", "O", "O", "O", "O", "O", "Ga", "O", "Re", "Re", "O", "Re", "O", "O", "O", "O", "O", "O", "O", "Re", "Re", "Re", "O", "O", "O", "O", "O", "O", "O", "O", "O", "Re", "Re", "Re", "O", "O", "O", "O", "O", "O", "O", "O", "O", "Re", "Re", "Re", "O", "O", "O"], "cartesian_positions_angstrom": [[1.034, 2.164, -14.366], [-2.132, 8.936, -13.92], [-3.908, 6.858, -13.888], [0.62, 6.296, -13.694], [3.123, 3.804, -14.046], [-4.531, 9.173, -12.778], [2.013, 2.799, -13.053], [-3.019, 7.901, -12.697], [-1.144, 4.272, -12.73], [-1.563, 6.811, -12.352], [-0.179, 5.557, -12.197], [1.357, 4.224, -12.117], [0.796, 1.673, -11.855], [-2.491, 9.239, -11.306], [-3.919, 6.904, -11.223], [-3.568, 4.324, -10.912], [-7.718, 7.467, -10.563], [0.264, 1.362, -10.485], [-3.608, 5.691, -10.287], [-1.105, 2.022, -10.327], [-3.2, 9.892, -10.119], [-0.076, 5.569, -10.115], [-4.457, 9.112, -9.744], [-1.684, 5.867, -9.056], [1.475, 5.808, -8.999], [-5.321, 5.904, -8.634], [1.752, 1.808, -8.71], [-1.972, 3.884, -7.631], [1.84, 3.875, -7.6], [-1.845, 7.713, -7.522], [-5.758, 7.723, -7.269], [3.775, 3.846, -6.116], [-0.065, 3.83, -6.174], [-3.819, 3.866, -6.136], [-3.754, 7.722, -6.094], [0.0, 1.927, -4.769], [0.0, 5.781, -4.769], [-3.854, 5.781, -4.769], [-3.854, 9.634, -4.769], [-1.927, 9.634, -3.406], [1.927, 1.927, -3.406], [-1.927, 1.927, -3.406], [-1.927, 5.781, -3.406], [-5.781, 7.708, -2.044], [1.927, 3.854, -2.044], [-1.927, 3.854, -2.044], [-1.927, 7.708, -2.044], [-3.854, 3.854, -0.681], [-3.854, 7.708, -0.681], [3.854, 3.854, -0.681], [0.0, 3.854, -0.681], [-3.854, 5.781, 0.681], [-3.854, 9.634, 0.681], [0.0, 1.927, 0.681], [0.0, 5.781, 0.681], [-1.927, 1.927, 2.044], [-1.927, 5.781, 2.044], [-5.781, 5.781, 2.044], [-5.781, 9.634, 2.044], [-1.927, 3.854, 3.406], [-1.927, 7.708, 3.406], [-5.781, 7.708, 3.406], [1.927, 3.854, 3.406], [3.854, 3.854, 4.769], [0.0, 3.854, 4.769], [0.0, 7.708, 4.769], [-3.854, 7.708, 4.769], [0.018, 1.919, 6.138], [0.016, 5.773, 6.112], [-3.87, 5.795, 6.122], [-3.858, 9.636, 6.142], [-1.922, 5.8, 7.434], [1.938, 5.734, 7.482], [-5.786, 5.816, 7.504], [-5.773, 9.624, 7.532], [-1.942, 3.859, 8.742], [-1.887, 7.716, 8.807], [1.948, 3.833, 8.903], [-5.779, 7.711, 8.94], [-0.077, 3.863, 10.123], [-3.803, 3.856, 10.151], [-3.766, 7.724, 10.197], [0.003, 0.014, 10.358], [-0.049, 5.777, 11.445], [-3.763, 5.762, 11.556], [-0.238, 2.038, 11.563], [-3.672, 9.566, 11.672], [-4.814, 9.208, 12.7], [-1.872, 5.963, 12.86], [-1.727, 9.387, 12.953], [1.71, 5.626, 12.963], [1.37, 2.445, 13.14], [-1.758, 7.67, 13.717], [1.75, 4.046, 13.813], [-2.625, 3.161, 14.141], [-5.4, 6.597, 14.455], [0.778, 1.27, 14.463], [-1.177, 5.385, 14.573], [-0.478, 7.094, 14.998], [-3.663, 5.063, 15.448], [-1.925, 4.09, 15.834], [-4.72, 6.545, 16.148], [-0.672, 2.833, 15.956], [0.653, 1.562, 16.236], [-5.732, 7.989, 16.521], [-3.276, 7.353, 16.89], [0.508, 6.816, 16.704], [-1.664, 9.365, 17.307], [1.656, 2.791, 17.011], [-0.384, 0.624, 17.355], [-1.258, 5.008, 17.264], [-0.149, 5.957, 18.455], [-2.837, 8.367, 18.634], [2.504, 3.447, 18.667], [1.184, 4.711, 18.535], [-1.43, 7.234, 18.652], [-4.081, 9.7, 18.4], [-2.847, 3.2, 19.504], [-5.91, 5.519, 19.962], [-0.386, 0.421, 19.95], [-0.996, 5.08, 19.883], [-3.866, 7.367, 19.738], [1.496, 2.435, 19.836], [-2.057, 4.035, 20.979], [-4.809, 6.434, 21.146], [0.587, 1.528, 21.278], [-0.761, 2.724, 21.107], [-3.449, 5.225, 21.067], [-5.9, 7.892, 21.221], [-1.166, 4.893, 22.45], [-3.816, 7.354, 22.565], [1.532, 2.525, 22.504], [-3.129, 2.953, 22.132], [-5.78, 5.532, 22.544], [-0.328, 0.549, 22.597], [-0.118, 5.962, 23.531], [-2.89, 8.326, 23.703], [2.514, 3.463, 23.862], [1.253, 4.801, 23.765], [-1.469, 7.211, 23.675], [-4.011, 9.72, 23.919]]}}, {"contact_face": "(100)", "contact_strains_percent": [2.9, 2.9], "area_angstrom2": 59.4, "formula": "Ga40O41P35Re12", "electron_barrier_eV": 0.91, "hole_barrier_eV": 1.32, "interface_energy_J_per_m2": -0.91, "rough_electron_barriers_at_the_semiconductors_upper_and_lower_faces_from_the_field_in_its_middle_eV": [1.25, 0.57], "k_mesh": [4, 4, 1], "largest_force_eV_per_angstrom": 0.111, "relaxation_settled": true, "thickest_mixed_layer_angstrom": 1.5, "contact_atoms": 53, "contact_atoms_over_3.6_angstrom_from_the_semiconductors": 26, "structure_from_the_learned_potential": {"lattice_angstrom": [[7.707, 0.0, 0.0], [0.0, 7.707, 0.0], [3.768, -3.854, 36.776]], "species": ["O", "O", "O", "O", "Re", "Re", "Re", "Re", "O", "O", "O", "O", "O", "O", "O", "O", "Ga", "Ga", "Ga", "Ga", "O", "P", "P", "P", "Ga", "Ga", "Ga", "Ga", "P", "P", "P", "P", "Ga", "Ga", "Ga", "Ga", "P", "P", "P", "P", "Ga", "Ga", "Ga", "Ga", "P", "P", "P", "P", "Ga", "Ga", "Ga", "Ga", "P", "P", "P", "P", "Ga", "Ga", "Ga", "Ga", "P", "P", "P", "P", "Ga", "Ga", "Ga", "Ga", "P", "P", "P", "P", "Ga", "Ga", "Ga", "Ga", "P", "P", "P", "P", "Ga", "Ga", "Ga", "Ga", "P", "P", "P", "P", "Ga", "Ga", "Ga", "Ga", "O", "O", "O", "O", "O", "O", "O", "O", "O", "Re", "O", "Re", "Re", "Re", "O", "O", "O", "O", "O", "O", "O", "O", "O", "O", "O", "O", "O", "O", "Re", "Re", "Re", "Re", "O", "O", "O", "O"], "cartesian_positions_angstrom": [[3.942, 7.703, -14.027], [3.943, 3.859, -14.027], [2.036, 5.782, -13.949], [5.851, 5.782, -13.929], [2.085, 7.698, -13.919], [2.085, 3.865, -13.919], [5.8, 3.866, -13.912], [5.8, 7.704, -13.91], [5.838, 1.928, -13.851], [2.053, 1.928, -13.833], [0.091, 7.704, -13.41], [0.091, 3.855, -13.41], [5.633, 7.592, -11.952], [5.636, 3.969, -11.951], [2.232, 4.012, -11.932], [2.232, 7.548, -11.931], [0.134, 3.862, -11.529], [0.142, 7.707, -11.529], [3.941, 7.528, -11.164], [3.942, 4.034, -11.165], [4.064, 5.78, -10.149], [7.695, 5.784, -10.238], [0.043, 1.929, -10.23], [3.899, 1.927, -10.041], [5.678, 5.781, -8.953], [1.926, 1.929, -8.84], [5.853, 1.927, -8.815], [1.719, 5.782, -8.69], [5.773, 7.674, -7.524], [5.774, 3.887, -7.525], [1.943, 3.84, -7.467], [1.943, 0.015, -7.467], [3.882, 3.858, -6.112], [3.882, -0.002, -6.112], [-0.022, 3.877, -6.12], [-0.022, -0.022, -6.121], [3.854, 5.781, -4.769], [3.854, 1.927, -4.769], [0.0, 5.781, -4.769], [0.0, 1.927, -4.769], [5.781, 1.927, -3.406], [5.781, 5.781, -3.406], [1.927, 1.927, -3.406], [1.927, 5.781, -3.406], [5.781, 3.854, -2.044], [5.781, 0.0, -2.044], [1.927, 3.854, -2.044], [1.927, 0.0, -2.044], [0.0, 0.0, -0.681], [0.0, 3.854, -0.681], [3.854, 0.0, -0.681], [3.854, 3.854, -0.681], [0.0, 1.927, 0.681], [0.0, 5.781, 0.681], [3.854, 1.927, 0.681], [3.854, 5.781, 0.681], [1.927, 5.781, 2.044], [1.927, 1.927, 2.044], [5.781, 5.781, 2.044], [5.781, 1.927, 2.044], [1.927, 0.0, 3.406], [1.927, 3.854, 3.406], [5.781, 0.0, 3.406], [5.781, 3.854, 3.406], [3.854, 3.854, 4.769], [3.854, 0.0, 4.769], [7.708, 3.854, 4.769], [7.708, 0.0, 4.769], [3.853, 5.78, 6.113], [3.853, 1.926, 6.146], [7.706, 5.78, 6.11], [7.706, 1.926, 6.144], [1.924, 5.782, 7.464], [5.782, 5.782, 7.465], [1.925, 1.927, 7.523], [5.782, 1.927, 7.523], [1.922, 3.891, 8.852], [1.922, 7.671, 8.853], [5.783, 3.89, 8.852], [5.783, 7.671, 8.854], [-0.001, 3.914, 10.224], [3.853, 3.916, 10.209], [-0.001, 7.651, 10.226], [3.852, 7.649, 10.211], [3.85, 1.929, 11.425], [7.704, 1.929, 11.455], [3.851, 5.782, 11.674], [7.705, 5.781, 11.69], [5.765, 1.927, 12.704], [1.936, 1.927, 12.705], [1.931, 5.76, 13.028], [5.77, 5.762, 13.027], [5.748, 3.655, 13.519], [5.748, 0.206, 13.522], [1.96, 3.654, 13.52], [1.959, 0.207, 13.522], [5.786, 5.781, 14.94], [1.932, 5.781, 14.941], [3.859, 3.841, 15.49], [0.006, 3.829, 15.41], [3.859, 0.014, 15.489], [5.8, 0.065, 15.456], [0.005, 0.026, 15.41], [1.941, 0.065, 15.457], [1.938, 3.795, 15.461], [5.797, 3.795, 15.459], [1.939, 1.929, 15.563], [5.788, 1.929, 15.558], [5.844, -0.11, 17.292], [5.844, 3.969, 17.294], [1.877, -0.114, 17.292], [1.877, 3.972, 17.295], [0.003, -0.003, 19.247], [0.003, 3.855, 19.249], [3.855, -0.004, 19.076], [3.855, 3.856, 19.076], [5.782, 1.927, 19.113], [5.78, 5.781, 19.211], [1.93, 1.927, 19.107], [1.932, 5.78, 19.221], [5.774, -0.014, 19.161], [5.773, 3.866, 19.162], [1.94, -0.015, 19.163], [1.94, 3.864, 19.164], [5.65, -0.006, 21.033], [5.649, 3.863, 21.033], [2.064, 0.006, 21.035], [2.065, 3.852, 21.037]]}, "structure_relaxed_in_r2scan": {"lattice_angstrom": [[7.707, 0.0, 0.0], [0.0, 7.707, 0.0], [3.816, -3.853, 36.804]], "species": ["O", "O", "O", "O", "Re", "Re", "Re", "Re", "O", "O", "O", "O", "O", "O", "O", "O", "Ga", "Ga", "Ga", "Ga", "O", "P", "P", "P", "Ga", "Ga", "Ga", "Ga", "P", "P", "P", "P", "Ga", "Ga", "Ga", "Ga", "P", "P", "P", "P", "Ga", "Ga", "Ga", "Ga", "P", "P", "P", "P", "Ga", "Ga", "Ga", "Ga", "P", "P", "P", "P", "Ga", "Ga", "Ga", "Ga", "P", "P", "P", "P", "Ga", "Ga", "Ga", "Ga", "P", "P", "P", "P", "Ga", "Ga", "Ga", "Ga", "P", "P", "P", "P", "Ga", "Ga", "Ga", "Ga", "P", "P", "P", "P", "Ga", "Ga", "Ga", "Ga", "O", "O", "O", "O", "O", "O", "O", "O", "O", "Re", "O", "Re", "Re", "Re", "O", "O", "O", "O", "O", "O", "O", "O", "O", "O", "O", "O", "O", "O", "Re", "Re", "Re", "Re", "O", "O", "O", "O"], "cartesian_positions_angstrom": [[3.892, 7.713, -14.034], [3.892, 3.851, -14.036], [2.007, 5.781, -13.928], [5.787, 5.782, -13.916], [2.043, 7.7, -13.938], [2.043, 3.863, -13.941], [5.746, 3.864, -13.907], [5.746, 7.7, -13.903], [5.785, 1.928, -13.808], [2.004, 1.927, -13.837], [0.044, 7.701, -13.409], [0.044, 3.862, -13.412], [5.559, 7.554, -11.906], [5.559, 4.007, -11.909], [2.183, 4.002, -11.898], [2.183, 7.56, -11.894], [0.149, 3.881, -11.528], [0.151, 7.681, -11.526], [3.882, 7.577, -11.159], [3.882, 3.985, -11.161], [3.878, 5.781, -9.996], [7.722, 5.78, -10.209], [0.029, 1.928, -10.236], [3.872, 1.928, -10.003], [5.689, 5.781, -8.925], [1.898, 1.928, -8.804], [5.851, 1.928, -8.818], [2.029, 5.781, -8.903], [5.777, 7.682, -7.512], [5.777, 3.88, -7.512], [1.959, 3.878, -7.5], [1.958, -0.023, -7.501], [3.868, 3.852, -6.122], [3.868, 0.002, -6.122], [0.009, 3.888, -6.144], [0.009, -0.034, -6.144], [3.854, 5.781, -4.769], [3.854, 1.927, -4.769], [0.0, 5.781, -4.769], [0.0, 1.927, -4.769], [5.781, 1.927, -3.406], [5.781, 5.781, -3.406], [1.927, 1.927, -3.406], [1.927, 5.781, -3.406], [5.781, 3.854, -2.044], [5.781, 0.0, -2.044], [1.927, 3.854, -2.044], [1.927, 0.0, -2.044], [0.0, 0.0, -0.681], [0.0, 3.854, -0.681], [3.854, 0.0, -0.681], [3.854, 3.854, -0.681], [0.0, 1.927, 0.681], [0.0, 5.781, 0.681], [3.854, 1.927, 0.681], [3.854, 5.781, 0.681], [1.927, 5.781, 2.044], [1.927, 1.927, 2.044], [5.781, 5.781, 2.044], [5.781, 1.927, 2.044], [1.927, 0.0, 3.406], [1.927, 3.854, 3.406], [5.781, 0.0, 3.406], [5.781, 3.854, 3.406], [3.854, 3.854, 4.769], [3.854, 0.0, 4.769], [7.708, 3.854, 4.769], [7.708, 0.0, 4.769], [3.854, 5.781, 6.113], [3.854, 1.926, 6.146], [7.707, 5.781, 6.11], [7.707, 1.926, 6.144], [1.925, 5.781, 7.467], [5.783, 5.781, 7.468], [1.926, 1.926, 7.526], [5.782, 1.926, 7.528], [1.924, 3.891, 8.853], [1.924, 7.67, 8.856], [5.784, 3.891, 8.855], [5.784, 7.67, 8.859], [0.001, 3.916, 10.228], [3.853, 3.919, 10.216], [0.002, 7.648, 10.233], [3.852, 7.646, 10.221], [3.852, 1.93, 11.431], [7.71, 1.93, 11.455], [3.852, 5.781, 11.686], [7.71, 5.78, 11.7], [5.771, 1.93, 12.713], [1.937, 1.931, 12.72], [1.934, 5.731, 13.055], [5.775, 5.744, 13.047], [5.756, 3.658, 13.518], [5.756, 0.21, 13.524], [1.956, 3.658, 13.529], [1.955, 0.215, 13.536], [5.786, 5.781, 14.967], [1.934, 5.78, 14.977], [3.859, 3.828, 15.495], [0.004, 3.815, 15.422], [3.86, 0.028, 15.491], [5.793, 0.072, 15.472], [0.004, 0.041, 15.418], [1.936, 0.071, 15.482], [1.932, 3.786, 15.496], [5.79, 3.785, 15.482], [1.94, 1.93, 15.604], [5.783, 1.929, 15.595], [5.84, -0.132, 17.296], [5.84, 3.988, 17.302], [1.873, -0.129, 17.303], [1.872, 3.985, 17.311], [-0.0, -0.001, 19.272], [-0.0, 3.856, 19.279], [3.852, 0.0, 19.099], [3.853, 3.856, 19.103], [5.778, 1.928, 19.11], [5.774, 5.782, 19.242], [1.927, 1.928, 19.133], [1.929, 5.782, 19.256], [5.768, -0.011, 19.176], [5.769, 3.867, 19.18], [1.934, -0.011, 19.195], [1.935, 3.867, 19.201], [5.646, 0.006, 21.059], [5.644, 3.85, 21.062], [2.064, 0.003, 21.081], [2.067, 3.853, 21.084]]}}, {"contact_face": "(111)", "contact_strains_percent": [2.9, -1.0], "area_angstrom2": 74.3, "formula": "Ga46O66P40Re18", "electron_barrier_eV": 1.93, "hole_barrier_eV": 0.3, "interface_energy_J_per_m2": -0.55, "k_mesh": [6, 2, 1], "largest_force_eV_per_angstrom": 0.053, "relaxation_settled": true, "thickest_mixed_layer_angstrom": 2.5, "contact_atoms": 84, "contact_atoms_over_3.6_angstrom_from_the_semiconductors": 55, "structure_from_the_learned_potential": {"lattice_angstrom": [[3.854, 3.854, 0.0], [-11.561, 7.707, 0.0], [-6.035, 2.477, 37.685]], "species": ["Re", "Re", "Re", "O", "O", "O", "O", "O", "O", "O", "O", "O", "Re", "Re", "Re", "O", "O", "O", "O", "O", "O", "O", "O", "Ga", "O", "Ga", "Ga", "Ga", "Ga", "Ga", "P", "P", "P", "O", "P", "P", "Ga", "Ga", "Ga", "Ga", "Ga", "P", "P", "P", "P", "P", "Ga", "Ga", "Ga", "Ga", "Ga", "P", "P", "P", "P", "P", "Ga", "Ga", "Ga", "Ga", "Ga", "P", "P", "P", "P", "P", "Ga", "Ga", "Ga", "Ga", "Ga", "P", "P", "P", "P", "P", "Ga", "Ga", "Ga", "Ga", "Ga", "P", "P", "P", "P", "P", "Ga", "Ga", "Ga", "Ga", "Ga", "P", "P", "P", "P", "P", "Ga", "Ga", "Ga", "Ga", "Ga", "P", "P", "P", "P", "P", "O", "O", "Ga", "Ga", "Ga", "Ga", "Ga", "O", "O", "O", "O", "O", "O", "O", "O", "O", "Re", "Re", "Re", "O", "O", "O", "O", "O", "O", "O", "O", "O", "Re", "Re", "Re", "O", "O", "O", "O", "O", "O", "O", "O", "O", "Re", "Re", "Re", "O", "O", "O", "O", "O", "O", "O", "O", "O", "Re", "Re", "Re", "O", "O", "O", "O", "O", "O", "O", "O", "O"], "cartesian_positions_angstrom": [[-4.732, 6.632, -16.344], [0.39, 5.328, -16.287], [-9.858, 7.917, -16.298], [-0.811, 6.438, -15.454], [-8.331, 8.618, -15.356], [-3.283, 7.365, -15.415], [-5.016, 5.194, -15.151], [-0.064, 3.882, -15.144], [-5.888, 7.634, -15.228], [0.561, 1.274, -15.177], [-2.056, 2.023, -15.128], [-6.187, 10.265, -15.103], [-1.812, 7.513, -14.249], [-6.9, 8.781, -14.224], [-0.52, 2.363, -14.113], [-2.484, 6.004, -13.505], [-4.192, 3.611, -13.173], [-7.847, 10.061, -13.113], [-6.618, 4.736, -13.08], [-8.008, 7.576, -13.119], [-0.918, 1.015, -12.965], [1.015, 2.846, -12.956], [-1.324, 3.598, -12.729], [-9.398, 9.027, -12.634], [-5.691, 8.258, -12.522], [-2.857, 4.557, -12.43], [-3.94, 8.066, -11.784], [-11.316, 7.71, -11.817], [0.099, 3.73, -11.452], [-7.172, 7.71, -11.431], [-3.448, 5.942, -10.658], [0.182, 5.87, -10.48], [-7.761, 9.707, -10.247], [-4.817, 5.37, -10.118], [-7.773, 5.879, -10.146], [0.002, 1.818, -10.118], [-1.682, 5.805, -9.046], [-1.978, 1.894, -8.892], [-5.869, 9.743, -8.852], [1.903, 1.938, -8.804], [-5.967, 5.715, -8.7], [-1.942, 3.889, -7.587], [-5.76, 7.747, -7.52], [-1.917, 7.62, -7.476], [1.917, 3.863, -7.461], [-9.632, 7.733, -7.43], [-7.729, 11.571, -6.114], [-3.843, 7.689, -6.129], [-7.68, 7.71, -6.124], [-0.042, 3.854, -6.162], [-3.818, 3.865, -6.156], [0.0, 1.927, -4.769], [-7.708, 5.781, -4.769], [-7.708, 9.634, -4.769], [0.0, 5.781, -4.769], [-3.854, 5.781, -4.769], [-5.781, 9.634, -3.406], [-1.927, 5.781, -3.406], [-5.781, 5.781, -3.406], [1.927, 1.927, -3.406], [-1.927, 1.927, -3.406], [-9.634, 7.708, -2.044], [-1.927, 7.708, -2.044], [-5.781, 7.708, -2.044], [1.927, 3.854, -2.044], [-1.927, 3.854, -2.044], [-3.854, 7.708, -0.681], [0.0, 3.854, -0.681], [-3.854, 3.854, -0.681], [-7.708, 7.708, -0.681], [3.854, 3.854, -0.681], [-7.708, 5.781, 0.681], [0.0, 5.781, 0.681], [-3.854, 5.781, 0.681], [-7.708, 9.634, 0.681], [0.0, 1.927, 0.681], [-1.927, 5.781, 2.044], [-9.634, 9.634, 2.044], [-1.927, 1.927, 2.044], [-5.781, 5.781, 2.044], [-5.781, 9.634, 2.044], [-1.927, 7.708, 3.406], [1.927, 3.854, 3.406], [-1.927, 3.854, 3.406], [-5.781, 7.708, 3.406], [-9.634, 7.708, 3.406], [0.0, 3.854, 4.769], [-7.708, 7.708, 4.769], [3.854, 3.854, 4.769], [-3.854, 3.854, 4.769], [-3.854, 7.708, 4.769], [0.034, 5.78, 6.203], [-7.66, 9.604, 6.076], [-0.023, 1.931, 6.15], [-3.855, 5.797, 6.096], [-7.732, 5.787, 6.114], [-9.583, 9.621, 7.372], [-5.782, 5.813, 7.421], [-5.792, 9.639, 7.493], [-1.967, 5.806, 7.513], [-1.877, 1.944, 7.692], [-9.768, 7.728, 8.77], [-2.03, 3.962, 8.914], [-5.828, 3.955, 8.782], [-5.946, 7.696, 8.846], [2.09, 3.66, 8.906], [0.768, 3.294, 9.64], [-5.006, 7.494, 10.09], [-7.896, 7.556, 10.069], [-3.975, 3.721, 10.169], [-7.548, 11.269, 10.483], [-3.375, 8.201, 10.581], [-0.529, 4.341, 10.693], [0.22, 5.958, 10.836], [-7.674, 6.023, 11.212], [2.798, 4.426, 11.623], [-4.438, 4.98, 11.501], [-8.297, 8.409, 11.665], [-6.394, 10.513, 11.73], [-1.985, 4.504, 12.021], [-2.845, 7.067, 11.878], [0.409, 3.461, 12.147], [-8.699, 6.931, 12.764], [-3.24, 5.522, 12.777], [1.73, 4.222, 13.073], [-5.148, 9.17, 13.708], [-7.109, 7.262, 13.76], [0.721, 5.486, 13.789], [-3.798, 4.127, 13.954], [-4.55, 6.58, 13.772], [-0.598, 1.086, 14.007], [-1.903, 6.123, 14.031], [-9.653, 7.9, 13.972], [1.761, 2.81, 14.153], [-5.57, 7.68, 14.843], [-0.42, 6.536, 15.042], [0.886, 1.251, 15.127], [-7.42, 11.336, 16.029], [-6.06, 6.234, 15.947], [-0.824, 4.978, 16.012], [-0.095, 2.445, 16.144], [-6.6, 8.827, 15.988], [-1.418, 7.569, 16.145], [-9.186, 9.229, 16.204], [-4.042, 8.099, 15.935], [-2.712, 2.999, 16.044], [-7.684, 9.84, 17.143], [-6.477, 4.791, 17.085], [-1.263, 3.521, 17.129], [-8.0, 8.407, 18.281], [-2.996, 7.176, 18.236], [-1.633, 2.033, 18.24], [2.722, 3.234, 18.177], [-7.609, 5.837, 18.084], [-2.433, 4.582, 18.136], [-6.224, 10.446, 18.159], [-5.011, 5.362, 18.176], [0.177, 4.094, 18.17], [-8.579, 6.906, 19.267], [-3.487, 5.655, 19.258], [1.684, 4.369, 19.246], [-5.203, 9.25, 20.257], [-4.042, 4.143, 20.23], [1.064, 2.87, 20.197], [-9.608, 8.029, 20.344], [-4.465, 6.723, 20.428], [0.666, 5.49, 20.351], [-7.048, 7.189, 20.3], [-1.971, 5.936, 20.396], [-0.69, 0.789, 20.357]]}, "structure_relaxed_in_r2scan": {"lattice_angstrom": [[3.854, 3.854, 0.0], [-11.561, 7.707, 0.0], [-6.028, 2.494, 37.715]], "species": ["Re", "Re", "Re", "O", "O", "O", "O", "O", "O", "O", "O", "O", "Re", "Re", "Re", "O", "O", "O", "O", "O", "O", "O", "O", "Ga", "O", "Ga", "Ga", "Ga", "Ga", "Ga", "P", "P", "P", "O", "P", "P", "Ga", "Ga", "Ga", "Ga", "Ga", "P", "P", "P", "P", "P", "Ga", "Ga", "Ga", "Ga", "Ga", "P", "P", "P", "P", "P", "Ga", "Ga", "Ga", "Ga", "Ga", "P", "P", "P", "P", "P", "Ga", "Ga", "Ga", "Ga", "Ga", "P", "P", "P", "P", "P", "Ga", "Ga", "Ga", "Ga", "Ga", "P", "P", "P", "P", "P", "Ga", "Ga", "Ga", "Ga", "Ga", "P", "P", "P", "P", "P", "Ga", "Ga", "Ga", "Ga", "Ga", "P", "P", "P", "P", "P", "O", "O", "Ga", "Ga", "Ga", "Ga", "Ga", "O", "O", "O", "O", "O", "O", "O", "O", "O", "Re", "Re", "Re", "O", "O", "O", "O", "O", "O", "O", "O", "O", "Re", "Re", "Re", "O", "O", "O", "O", "O", "O", "O", "O", "O", "Re", "Re", "Re", "O", "O", "O", "O", "O", "O", "O", "O", "O", "Re", "Re", "Re", "O", "O", "O", "O", "O", "O", "O", "O", "O"], "cartesian_positions_angstrom": [[-4.734, 6.629, -16.357], [0.371, 5.318, -16.289], [-9.858, 7.907, -16.339], [-0.782, 6.449, -15.441], [-8.305, 8.57, -15.381], [-3.266, 7.303, -15.42], [-5.054, 5.187, -15.176], [-0.089, 3.876, -15.159], [-5.862, 7.654, -15.202], [0.581, 1.291, -15.193], [-2.051, 2.002, -15.113], [-6.222, 10.272, -15.13], [-1.816, 7.515, -14.233], [-6.914, 8.784, -14.24], [-0.516, 2.335, -14.137], [-2.415, 5.986, -13.496], [-4.206, 3.698, -13.172], [-7.838, 10.054, -13.123], [-6.668, 4.711, -13.093], [-8.028, 7.571, -13.148], [-0.845, 0.994, -12.985], [1.035, 2.837, -12.986], [-1.316, 3.564, -12.743], [-9.403, 9.021, -12.622], [-5.73, 8.294, -12.542], [-2.821, 4.545, -12.391], [-3.987, 8.059, -11.785], [-11.291, 7.711, -11.742], [0.107, 3.707, -11.467], [-7.211, 7.718, -11.446], [-3.45, 5.946, -10.668], [0.18, 5.857, -10.498], [-7.747, 9.702, -10.23], [-4.809, 5.354, -10.13], [-7.783, 5.877, -10.156], [-0.013, 1.821, -10.102], [-1.687, 5.817, -9.043], [-1.989, 1.909, -8.881], [-5.864, 9.731, -8.821], [1.896, 1.945, -8.8], [-5.962, 5.71, -8.714], [-1.945, 3.898, -7.587], [-5.758, 7.731, -7.521], [-1.91, 7.624, -7.478], [1.912, 3.872, -7.465], [-9.631, 7.739, -7.431], [-7.732, 11.57, -6.111], [-3.841, 7.688, -6.125], [-7.682, 7.708, -6.118], [-0.043, 3.854, -6.156], [-3.821, 3.866, -6.146], [0.0, 1.927, -4.769], [-7.708, 5.781, -4.769], [-7.708, 9.634, -4.769], [0.0, 5.781, -4.769], [-3.854, 5.781, -4.769], [-5.781, 9.634, -3.406], [-1.927, 5.781, -3.406], [-5.781, 5.781, -3.406], [1.927, 1.927, -3.406], [-1.927, 1.927, -3.406], [-9.634, 7.708, -2.044], [-1.927, 7.708, -2.044], [-5.781, 7.708, -2.044], [1.927, 3.854, -2.044], [-1.927, 3.854, -2.044], [-3.854, 7.708, -0.681], [0.0, 3.854, -0.681], [-3.854, 3.854, -0.681], [-7.708, 7.708, -0.681], [3.854, 3.854, -0.681], [-7.708, 5.781, 0.681], [0.0, 5.781, 0.681], [-3.854, 5.781, 0.681], [-7.708, 9.634, 0.681], [0.0, 1.927, 0.681], [-1.927, 5.781, 2.044], [-9.634, 9.634, 2.044], [-1.927, 1.927, 2.044], [-5.781, 5.781, 2.044], [-5.781, 9.634, 2.044], [-1.927, 7.708, 3.406], [1.927, 3.854, 3.406], [-1.927, 3.854, 3.406], [-5.781, 7.708, 3.406], [-9.634, 7.708, 3.406], [0.0, 3.854, 4.769], [-7.708, 7.708, 4.769], [3.854, 3.854, 4.769], [-3.854, 3.854, 4.769], [-3.854, 7.708, 4.769], [0.032, 5.779, 6.209], [-7.652, 9.603, 6.081], [-0.021, 1.932, 6.157], [-3.859, 5.792, 6.099], [-7.73, 5.791, 6.116], [-9.572, 9.63, 7.37], [-5.788, 5.834, 7.422], [-5.784, 9.631, 7.503], [-1.977, 5.799, 7.501], [-1.871, 1.914, 7.684], [-9.762, 7.737, 8.772], [-2.062, 3.951, 8.914], [-5.866, 3.954, 8.774], [-5.935, 7.692, 8.869], [2.093, 3.641, 8.928], [0.75, 3.274, 9.648], [-4.997, 7.463, 10.115], [-7.888, 7.552, 10.063], [-4.014, 3.699, 10.134], [-7.56, 11.302, 10.455], [-3.39, 8.204, 10.59], [-0.528, 4.326, 10.644], [0.15, 5.964, 10.886], [-7.689, 6.019, 11.219], [2.77, 4.453, 11.64], [-4.422, 4.984, 11.494], [-8.258, 8.414, 11.68], [-6.402, 10.578, 11.758], [-1.992, 4.468, 12.047], [-2.832, 7.059, 11.895], [0.377, 3.486, 12.158], [-8.698, 6.954, 12.77], [-3.227, 5.514, 12.756], [1.706, 4.219, 13.066], [-5.159, 9.174, 13.699], [-7.111, 7.243, 13.756], [0.754, 5.495, 13.824], [-3.835, 4.114, 13.952], [-4.548, 6.565, 13.789], [-0.555, 1.069, 14.004], [-1.916, 6.095, 14.045], [-9.617, 7.906, 14.002], [1.751, 2.816, 14.131], [-5.557, 7.693, 14.828], [-0.43, 6.549, 15.048], [0.878, 1.255, 15.136], [-7.38, 11.339, 16.06], [-6.05, 6.247, 15.969], [-0.783, 5.002, 16.036], [-0.118, 2.448, 16.138], [-6.619, 8.813, 15.975], [-1.453, 7.564, 16.137], [-9.193, 9.278, 16.202], [-4.058, 8.144, 15.935], [-2.723, 3.061, 16.053], [-7.672, 9.831, 17.145], [-6.493, 4.817, 17.073], [-1.272, 3.527, 17.141], [-8.047, 8.401, 18.27], [-3.031, 7.184, 18.224], [-1.666, 2.034, 18.222], [2.755, 3.249, 18.208], [-7.583, 5.855, 18.119], [-2.405, 4.603, 18.157], [-6.211, 10.385, 18.182], [-4.994, 5.337, 18.183], [0.19, 4.04, 18.184], [-8.588, 6.908, 19.298], [-3.492, 5.681, 19.259], [1.692, 4.368, 19.245], [-5.17, 9.255, 20.298], [-4.0, 4.162, 20.26], [1.11, 2.89, 20.242], [-9.643, 8.021, 20.341], [-4.496, 6.728, 20.435], [0.63, 5.488, 20.338], [-7.067, 7.249, 20.325], [-1.983, 6.01, 20.392], [-0.699, 0.87, 20.373]]}}], "notes_on_the_results": {"notes": ["in all of its cells the two crystals have mixed, so the interface isn't abrupt: the barrier there is that of the mixed layer found, and not of the contact's own crystal and face, and the interface energy includes the heat of that reaction, as far as this thin cell and short search let it go", "the search could add or remove atoms at the chemical potentials given, as if from a reservoir, and the interface energy includes what that gained; had the two crystals been their only source, with pure elements left over, the same cells would give 0.73 J/m², or less if those elements reacted in turn"]}, "run_times": ["structure search with the learned potential PET-MAD, 4 runs (128 to 170 atoms): 692 to 1,419 s each on 16 vCPUs (AMD EPYC).", "r²SCAN relaxation in our DFT code, 3 runs (128 to 170 atoms): 278 to 361 s each on 16 vCPUs (AMD EPYC, Intel Xeon).", "r²SCAN single point in our DFT code (141 atoms): 804 s on 16 vCPUs (AMD EPYC).", "r²SCAN single point in our DFT code, 2 runs (128 to 170 atoms): 126 to 199 s each on 16 vCPUs (AMD EPYC)."]}